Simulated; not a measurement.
{"formula": "Na4CaGe2Se6", "space_group": "C2", "property": "refractive index and optical absorption", "method": {"name": "r²SCAN+rVV10 by independent particles, moved to HSE06's gap, without excitons, local fields, phonons or spin–orbit coupling", "program": "dft", "known_error": "In our tests on 54 crystals with direct gaps over 1.2 eV, it missed the refractive index measured below the gap by 3% on average, while Abbe numbers were about a quarter too high, and absorption near the edge was often only half the measured."}, "notes": ["The onsets share the error of HSE06's gap. In our tests on 150 semiconductors to which it gave 1 to 4 eV, HSE06 missed the measured gap by 0.3 eV on average, and was up to about 1 eV too narrow in ionic ones.", "Coordinates of k are in the reciprocal axes of the conventional cell.", "The remaining notes are on the crystal's structure and ground state.", "The gap in r²SCAN+rVV10 is typically 20 to 30% too narrow, by our tests."], "structure": {"cell": {"a": 7.855, "b": 12.188, "c": 7.057, "beta": 107.03}, "sites": [["Na", "2a", 0, 0, 0], ["Na", "2a", 0, 0.3086, 0], ["Na", "2a", 0, 0.6644, 0], ["Na", "2b", 0, 0.8403, 0.5], ["Ca", "2b", 0, 0.482, 0.5], ["Ge", "4c", 0.161, 0.1582, 0.5586], ["Se", "4c", 0.2401, 0.6554, 0.7261], ["Se", "4c", 0.2413, 0.5004, 0.2453], ["Se", "4c", 0.245, 0.3198, 0.75]], "relaxed_in": "r²SCAN+rVV10", "starting_structure": "a guess, made by putting other elements into another crystal's structure, and relaxing or resizing it with learned potentials"}, "values": {"refractive_index_at_long_wavelengths": 2.29, "electronic_permittivity": 5.27, "refractive_index_at_589_nm": 2.45, "refractive_index_at_589_nm_by_polarisation": {"perpendicular to the bc plane": 2.39, "along c": 2.47, "along b": 2.49}, "birefringence_at_long_wavelengths": 0.113, "birefringence_at_589_nm": 0.095, "abbe_number": 9.5, "onset_of_direct_absorption_at_1_per_μm_eV": 2.83, "onset_above_band_gap_eV": 0.02, "onset_of_direct_absorption_at_10_per_μm_eV": 3.3, "direct_absorption_at_589_nm_per_μm": 0, "efficiency_of_an_ideal_solar_cell_0.5_μm_thick_by_direct_absorption_percent": 6.5}, "ground_state": {"method": "r²SCAN+rVV10", "program": "dft", "energy_above_hull_meV_per_atom": 0, "magnetic_order": "none"}, "notes_on_the_results": {"notes": ["Every transition is moved up by 0.52 eV, which makes the least direct gap 2.83 eV, as in HSE06. That is also its band gap, to within 0.02 eV.", "The transition across r²SCAN+rVV10's least direct gap, at a point near k = (0.21, 0, 0.35), is allowed: its Kane energy 2|p|²/m is 1.25 eV, as a mean over polarisations.", "Some polarisation reaches 1 per μm at 2.83 eV, and at 3.23 eV all of them do, a spread of 0.41 eV. The first polarisation lies nearly perpendicular to the bc plane and the last at 6° from c, 86° apart.", "Up to 10 eV, the mean ε₂, smoothed by 0.1 eV, has peaks of 3.2 at 3.6 eV and 8.5 at 5.9 eV.", "Sunlight (AM1.5G) offers 3.0 mA/cm² above the band gap of 2.82 eV, of which a film 500 nm thick on a mirror, with no reflection at its front, absorbs 2.8. With only the radiative loss of a perfect absorber with that gap, a film's efficiency would be 6.5%."]}, "run_times": {"this_property": ["HSE06 single point with band energies (13 atoms, 30 k-points, bands at 7 k-points): 37 s on 16 vCPUs (Intel Xeon).", "r²SCAN+rVV10 single point with independent-particle optics (13 atoms, 60 k-points, 30-point k-mesh for the optics, 150 bands, k·p interpolation between the k-points): 3.5 min on 4 vCPUs (Intel Xeon).", "r²SCAN+rVV10 single point with independent-particle optics (13 atoms, 60 k-points, 1 k-point for the optics, 28 empty bands): 83 s on 4 vCPUs (Intel Xeon).", "Together these used 29 vCPU-minutes."]}}